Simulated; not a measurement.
{"formula": "Rb(H2S)(SH)", "space_group": "P-1", "property": "effective masses", "method": {"name": "r²SCAN+rVV10 without spin–orbit coupling or phonons, as the bare bands' conductivity masses, averaged over each edge's carriers at 300 K", "program": "The DFT code and BoltzTraP2 26.3.1", "known_error": "We have no test on bands as narrow as its holes', whose masses depend strongly on the functional, and whose real carriers often hop as small polarons, while in our tests the electrons' masses of 12 semiconductors were 8% off HSE06's."}, "notes": ["A carrier's mass is the harmonic mean over directions.", "The distance to the next band is the least at one k-point, among the states within 0.1 eV of the edge.", "Coordinates of k are in the reciprocal axes of the conventional cell.", "The remaining notes are on the crystal's structure and ground state.", "The gap in r²SCAN+rVV10 is typically 20 to 30% too narrow, by our tests."], "caution": "The crystal's structure or ground state is in some doubt; see the notes after the results.", "structure": {"cell": {"a": 5.272, "b": 7.45, "c": 6.89, "alpha": 114.01, "beta": 100.53, "gamma": 105.07}, "sites": [["Rb", "2i", 0.2375, 0.1335, 0.341], ["H", "2i", 0.1519, 0.5816, 0.8375], ["H", "2i", 0.2094, 0.6353, 0.192], ["H", "2i", 0.3543, 0.3345, 0.9012], ["S", "2i", 0.0928, 0.5771, 0.3293], ["S", "2i", 0.4357, 0.1802, 0.9098]], "relaxed_in": "r²SCAN+rVV10", "starting_structure": "a calculated one from the Alexandria database"}, "values": {"electron_mass_mₑ": 0.38, "electron_masses_by_direction_mₑ": {"at 22° from [111]": 0.29, "at 19° from [1−1−1]": 0.44, "at 12° from [11−1]": 0.48}, "electron_density_of_states_mass_mₑ": 0.38, "effective_density_of_conduction_states_at_300_K_per_cm3": 5.9e+18, "conduction_bottom_at": "Γ", "distance_to_the_next_conduction_band_eV": 0.56, "hole_mass_mₑ": 4.3, "hole_masses_by_direction_mₑ": {"at 18° from [111]": 2.3, "at 12° from [1−1−1]": 7.1, "at 19° from c": 7.9}, "hole_density_of_states_mass_mₑ": 8.7, "effective_density_of_valence_states_at_300_K_per_cm3": 6.4e+20, "valence_top_at": "zone-boundary point k = (0, 0.5, −0.5)", "distance_to_the_next_valence_band_eV": 0.03}, "ground_state": {"method": "r²SCAN+rVV10", "program": "dft", "energy_above_hull_meV_per_atom": 12, "magnetic_order": "none"}, "notes_on_the_results": {"notes": ["The remaining notes are on the crystal's structure and ground state.", "The crystal's strongest bonds, judged by their lengths, formed layers before its relaxation, and now form a three-dimensional network."]}, "run_times": {"this_property": ["r²SCAN+rVV10 single point with band energies, 5 runs (12 atoms, 45 k-points): from 7 s (bands at 148 k-points) to 9 s (bands at 320 k-points) on 16 vCPUs (AMD EPYC), summing to 40 s.", "r²SCAN+rVV10 single point with band energies (12 atoms, 45 k-points, bands at 1 k-point): 8 s on 4 vCPUs (AMD EPYC).", "BoltzTraP2, band interpolation and Boltzmann transport (12 atoms, 5 bands, 680 irreducible k-points): 12 s on 4 vCPUs (Intel Xeon).", "Together these used 12 vCPU-minutes."]}}